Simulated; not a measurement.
{"formula": "C6H11N3O3", "space_group": "P2_1", "property": "orbital make-up of the electronic states", "method": {"name": "r²SCAN+rVV10, with Löwdin's projections of the states", "program": "our DFT code", "known_error": "In our tests on 61 crystals, our DFT code and VASP agreed within 0.05 eV on a centre and 1 point on a share nine times in ten, but another choice of orbitals often changes a share by 10 to 60% of itself, and typically moves a centre by 0.1 eV, or by 0.3 for an early metal's d and 0.7 for a metal's p."}, "notes": ["Our DFT code projects the states on free atoms' orbitals, made orthogonal by Löwdin's method, and our own script averages over energy, so counts and shares are approximate.", "A shell's centre is the mean energy of the middle 80% of its filled states, over all its element's atoms, and its marks are the means around their 10% and 90% points. Its count includes its share of the bonds, so a formally empty shell has one too.", "What a shell has below the lowest energy that is counted, as in the 2s bands of N, O and F, is left out, so its count can be short.", "Energies are from the valence-band top, and states are counted down to −12 eV. A shell may have gaps between its marks, so its centre is a mean and needn't be a level. Weight in a distant band can pull a mark far out, and the centre too.", "The shares of the highest filled and the lowest empty state are means over any states that are degenerate with them. Those within 0.3 eV can differ, since a flatter band nearby can outweigh that state.", "The rest of the states lies in shells that aren't named, such as most elements' outer s, or in no orbital, as between the atoms.", "The remaining notes are on the crystal's structure and ground state.", "In a crystal of molecules, the gap in r²SCAN+rVV10 was typically 35 to 45% narrower than by G₀W₀ in our tests."], "structure": {"cell": {"a": 4.702, "b": 10.536, "c": 8.358, "beta": 99.34}, "sites": [["C", "2a", 0.0184, 0, 0.3872], ["C", "2a", 0.1157, 0.009, 0.2222], ["C", "2a", 0.2446, 0.0986, 0.7468], ["C", "2a", 0.3353, 0.8485, 0.5485], ["C", "2a", 0.3758, 0.2079, 0.8465], ["C", "2a", 0.4477, 0.3238, 0.303], ["H", "2a", 0.0475, 0.5303, 1.0178], ["H", "2a", 0.0738, 0.5908, 0.5841], ["H", "2a", 0.15, 0.4282, 0.617], ["H", "2a", 0.3044, 0.5173, 0.8846], ["H", "2a", 0.2465, 0.3747, 0.3068], ["H", "2a", 0.21, 0.2803, 0.8463], ["H", "2a", 0.4117, 0.2221, 0.2921], ["H", "2a", 0.4386, 0.7486, 0.1975], ["H", "2a", 0.4367, 0.1757, 0.9715], ["H", "2a", 0.4674, 0.6212, 0.4161], ["H", "2a", 0.5296, 0.358, 0.1956], ["O", "2a", 0.0386, 0.0375, 0.78], ["O", "2a", 0.2258, 0.7634, 0.4566], ["O", "2a", 0.3748, 0.0088, 0.2114], ["N", "2a", 0.0961, 0.5202, 0.9034], ["N", "2a", 0.2542, 0.9708, 0.5159], ["N", "2a", 0.3696, 0.0679, 0.6169]], "relaxed_in": "r²SCAN+rVV10", "starting_structure": "a measured one from the Crystallography Open Database"}, "values": {"filled_shells": {"C 2p": {"electrons_per_atom": 2.5, "centre_eV": -4.92, "lower_mark_eV": -7.7, "upper_mark_eV": -2.5}, "H 1s": {"electrons_per_atom": 0.6, "centre_eV": -5.24, "lower_mark_eV": -8.8, "upper_mark_eV": -2.9}, "O 2p": {"electrons_per_atom": 4.7, "centre_eV": -2.72, "lower_mark_eV": -6.5, "upper_mark_eV": -0.4}, "N 2p": {"electrons_per_atom": 3.6, "centre_eV": -5.05, "lower_mark_eV": -9.8, "upper_mark_eV": -0.6}}, "shares_within_0.3_eV_of_the_valence_band_top_percent": {"O 2p": 62, "N 2p": 19, "C 2p": 13, "H 1s": 3, "the rest": 3}, "shares_within_0.3_eV_of_the_conduction_band_bottom_percent": {"C 2p": 50, "O 2p": 19, "N 2p": 12, "H 1s": 12, "the rest": 7}, "shares_of_the_highest_filled_state_percent": {"O 2p": 63, "N 2p": 18, "C 2p": 14, "H 1s": 2, "the rest": 3}, "shares_of_the_lowest_empty_state_percent": {"C 2p": 50, "O 2p": 17, "N 2p": 13, "H 1s": 12, "the rest": 8}}, "ground_state": {"method": "r²SCAN+rVV10", "program": "our DFT code", "energy_above_hull_meV_per_atom": 164, "magnetic_order": "none"}, "notes_on_the_results": {"notes": ["The remaining notes are on the crystal's structure and ground state.", "Its volume ends 6% smaller than in the measured structure from which it began. The calculation leaves out thermal and zero-point expansion."]}, "run_times": {"this_property": ["Our DFT code, r²SCAN+rVV10 single point with density of states (46 atoms, 54 k-points, 504-point k-mesh for the density of states): 1.8 min on 16 vCPUs (AMD EPYC)."]}}